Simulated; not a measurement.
{"formula": "SrRh2B2N", "space_group": "I4/mmm", "property": "surface energy and work function", "of": {"face": "(1 1 2)", "termination": "B, with SrRh2N at 0.68 Å beneath it as cut"}, "method": {"name": "r²SCAN on a slab", "program": "dft", "known_error": "In our r²SCAN tests, work functions were 0.2 eV too low on average and up to 0.7 (37 faces of 16 crystals), and five elements' mean surface energies within 21% of measurement; compounds' are untested."}, "notes": ["The surface stress is rough: in our test on one face of a metal, it went from 0.8 to 1.9 N/m with the mesh and the thickness.", "The cut breaks 12.8 Rh–B (2.22 Å), 6.4 Rh–Rh (2.72 Å) and 6.4 Sr–N (2.72 Å) bonds per nm², for the two new faces together.", "The slab is bare and stoichiometric. A learned potential (PET-OMat) chose its cut and starting positions, from which r²SCAN relaxed it. A reconstruction may have been missed, and no other thickness was tried."], "values": {"surface_energy_J_per_m2": 1.41, "work_function_eV": 3.61, "tensile_surface_stress_averaged_over_directions_N_per_m": 1.4, "outer_atoms_move_out_from_slab_middle_A": {"B": -0.42}}, "structure": {"cell": {"a": 3.851, "c": 10.154}, "sites": [["Sr", "2a", 0, 0, 0], ["Rh", "4d", 0, 0.5, 0.25], ["B", "4e", 0, 0, 0.3588], ["N", "2b", 0, 0, 0.5]], "relaxed_in": "r²SCAN", "starting_structure": "a calculated one, made by putting other elements into a structure from the Materials Project or the Crystallography Open Database and relaxing it with the learned potential PET-OMat", "slab": {"atoms": 30, "thickness_A": 12.0, "surface_cell": {"a": 5.45, "b": 5.76, "gamma": 90.0}}}, "ground_state": {"method": "r²SCAN", "program": "dft", "energy_above_hull_meV_per_atom": 0, "magnetic_order": "none"}, "run_times": {"this_property": ["The learned potential PET-OMat, first guess at the structure, which DFT may not use (6 atoms): 14 s on 4 vCPUs (Intel Xeon).", "The learned potential PET-OMat, screening and relaxations of candidate slabs, 3 runs (at most 112 atoms): from 44 s (1 face) to 3.9 min (12 faces) on 16 vCPUs (AMD EPYC), summing to 5.5 min.", "r²SCAN relaxation in a fixed cell, 3 runs (cell with vacuum): from 19 s (30 atoms, 49 k-points, 5 steps) to 2.1 min (48 atoms, 35 k-points, 5 steps) on 16 vCPUs, summing to 3.3 min.", "r²SCAN single point, 5 runs: from 14 s (12 atoms, 1,300 k-points) to 2.6 min (48 atoms, 80 k-points, cell with vacuum) on 16 vCPUs, summing to 4.4 min.", "r²SCAN single point (6 atoms, 2,800 k-points): 1.8 min on 4 vCPUs (Intel Xeon).", "Together these used 3.7 vCPU-hours.", "These runs were for 3 cuts of its faces together."]}}